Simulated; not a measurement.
{"property": "adsorption energy", "adsorbate": "EtNH2", "adsorbate_name": "ethylamine", "adsorbate_formula": "C2H7N", "surface": "bare CoSi₂(111), ending in a Si–Co–Si trilayer", "series": ["Adsorption of ammonia and the primary amines, RNH2, on bare CoSi₂(111), ending in a Si–Co–Si trilayer, changing the group R", "Adsorption of ethyl compounds, EtX, on bare CoSi₂(111), ending in a Si–Co–Si trilayer, changing the head group X", "Adsorption of EtNH2 on bare silicides and aluminides, changing the compound"], "definition": "The energy of the slab with one adsorbate, less those of the relaxed clean slab and the free adsorbate, so that a negative one means binding. It has no zero-point, thermal or spin–orbit term.", "method": "Plane-wave PAW DFT, with a dipole correction and Gaussian smearing of 0.2 eV, extrapolated to none. r²SCAN+rVV10 relaxed the slabs at a cutoff of 570 eV with a shifted 3×3 mesh. rev-vdW-DF2 and vdW-DF2 each relaxed the lowest structure and its references again, with no search of its own (so a looser form may be lower in it) and with the slab scaled to its own lattice, at 510 eV (570 for vdW-DF2). The free adsorbate is in a box, at Γ with 0.01 eV of smearing, relaxed from a conformer that the learned potential OrbMol chose. The DFT code's cutoffs are the middle of a smooth edge, and its single points have its search for lower electronic states. The slab's runs have no spin.", "slab": "The slab was cut from the bulk crystal, with 3 Si–Co–Si trilayers. The lowest is held at the bulk's places. Its cell has 54 Si and 27 Co, and one adsorbate on one side, which is 0.91 per nm².", "search": "The learned potential PET-MAD with D3 and another learned potential proposed poses from 240 starts and 48 further moves. DFT took a few steps in 10 trials, and went on to relax 5. The search was for the whole molecule, and didn't look for its reactions, whose products may lie much lower. Starts were put in contact, so a barrier may lie between the gas and a structure here.", "known_errors": "This sort of face wasn't checked against measurements. On others r²SCAN+rVV10 mostly bound small adsorbates too strongly, with mean errors of 23% for atoms, radicals and CO on bare metals, 31% for other molecules there and 41% on bare conducting compounds. Against the RPA on its own structures, on Cu, Ru, Mo and TiN, r²SCAN+rVV10 bound molecules more strongly by 0.42 eV on average (44%, in 38 cases), and atoms and radicals by 0.45 eV (12%, in 17). rev-vdW-DF2 did so by 21% and 13%. In 70 random cases, two searches that were at least as thorough as this one differed by over 0.05 eV in five (by up to 1.2 eV, or about 50%), and in a sixth only one of them found a minimum with the molecule whole. So a lower structure is missed in a few per cent or more. In 25 cases, 1.3 to 2 times the area moved the energy by 0.02 eV on average (1%), and 0.19 at most. On ten metallic faces two more held layers moved CO's and O's energies by 0.06 eV on average (2%), and by 0.13 at most.", "adsorption_energy_eV": {"r²SCAN+rVV10": -1.54, "rev-vdW-DF2": -1.31, "vdW-DF2": -0.84}, "agreement": "The 3 functionals agree on the sign. They span 0.70 eV, or 45% of r²SCAN+rVV10's value.", "log10_of_the_desorption_rate_per_s": {"about": "Only an estimate, which takes the binding energy for the barrier. Its prefactor of 1e16 per second is assumed, and could be off by two or three powers of ten. Each 0.1 eV of error in the energy is about another, and r²SCAN+rVV10 mostly binds too strongly, so the true rate is probably higher, and may lie outside the range. A reaction may come first.", "150 °C": {"r²SCAN+rVV10": -2, "range_over_the_functionals": [-2, 6]}, "300 °C": {"r²SCAN+rVV10": 2, "range_over_the_functionals": [2, 9]}}, "in_r²SCAN+rVV10": {"geometry": {"about": "A bond here is a distance within 0.4 Å of the sum of two covalent radii, or 0.3 Å with H.", "binding": "Its N is bonded to 1 Si of the surface.", "bonds_to_the_surface": {"adsorbate N (which had bonds to 1 C and 2 H) to surface Si": {"ang": [1.94], "bond_index_ICOBI": [0.55]}}, "height_of_its_lowest_N_over_the_outermost_Si_ang": 1.84, "its_most_changed_bonds_free_and_adsorbed_ang": {"C–N": [[1.464, 1.493]], "C–H": [[1.101, 1.091], [1.09, 1.092], [1.093, 1.091], [1.093, 1.092]], "N–H": [[1.013, 1.023], [1.014, 1.023]]}, "angles_free_and_adsorbed_deg": {"at its bonded N": [[106.4, 109.8, 110.5], [106.0, 110.4, 110.4]]}, "largest_move_in_the_slab_but_for_H_ang": {"Co": 0.12}, "shortest_distance_to_its_periodic_images_ang": 8.36}, "parts_of_the_energy_eV": {"straining_the_slab": 0.06, "straining_the_adsorbate": 0.04, "joining_the_two_in_those_shapes": -1.64}, "rVV10's_term_within_the_whole_eV": -0.27, "bader_charges_e": {"net_on_the_adsorbate's_atoms": 0.0, "at_its_closest_bonds_before_and_after": {"adsorbate N (which had bonds to 1 C and 2 H)": [-1.04, -1.29], "surface Si": [0.41, 0.86]}}, "dipole_of_the_free_adsorbate_debye": 1.26, "work_function_clean_and_covered_eV": [5.33, 4.01], "other_relaxed_structures": [{"binding": "Its N is bonded to 1 Si of the surface.", "closest_bonds": ["adsorbate N (which had bonds to 1 C and 2 H) to surface Si, 1.94 Å"], "energy_from_the_same_zero_eV": -1.5}, {"binding": "Its N is bonded to 1 Co of the surface.", "closest_bonds": ["adsorbate N (which had bonds to 1 C and 2 H) to surface Co, 2.08 Å"], "energy_from_the_same_zero_eV": -1.08}], "structure": {"about": "In Å, from the slab's nearest atom, with z along the outward normal.", "cell_ang": [[11.259, 0.0, 0.0], [-5.629, 9.75, 0.0], [0.0, 0.0, 29.0]], "adsorbate": ["C 0.53 -0.25 4.26", "C 0.83 -0.47 2.79", "N -0.22 0.14 1.92", "H -0.43 -0.70 4.54", "H 1.31 -0.72 4.86", "H 0.50 0.81 4.50", "H 1.78 -0.03 2.49", "H 0.86 -1.53 2.53", "H -0.30 1.14 2.11", "H -1.14 -0.26 2.12"], "nearest_atoms_of_the_slab": ["Si 0.00 0.00 0.00", "Si 3.75 0.01 0.07", "Si 1.87 -3.25 0.08", "Co -1.89 1.09 -0.68", "Co 1.89 1.08 -0.63", "Si -1.89 3.24 0.07", "Co 0.01 -2.18 -0.63", "Si -3.75 0.01 0.07", "Si 0.01 2.18 -1.34", "Si 1.89 3.23 0.09", "Si -1.88 -1.10 -1.34", "Si -1.85 -3.25 0.09"]}}, "as_the_other_functionals_relaxed_it": {"rev-vdW-DF2": {"lattice_longer_by_percent": 0.8, "bond_from_its_N_to_Si_ang": 1.96}, "vdW-DF2": {"lattice_longer_by_percent": 3.1, "bond_from_its_N_to_Si_ang": 2.04}}, "orbital_levels_from_the_vacuum_eV": {"about": "An empty level within 1.2 eV of the vacuum is left out.", "r²SCAN+rVV10": {"free_adsorbate": {"highest_filled": -5.68}}}, "runs_below": "They are those on the slab with its adsorbate, and any that ran out of memory. The references' had like inputs, and are left out with their warnings. The first steps were stopped after six on purpose, which the DFT code can call a failure.", "run_times": ["relaxations with a learned potential, and not DFT (91 atoms): 36 s on one shared H100.", "search for poses with the learned potential PET-MAD-S 1.6.0 and D3 (91 atoms): 1,327 s on 16 vCPUs (AMD EPYC).", "r²SCAN+rVV10 first steps from several poses in the DFT code, 3 runs (91 atoms): 1,398 to 1,764 s each on 8 vCPUs (AMD EPYC, Intel Xeon).", "r²SCAN+rVV10 relaxation, 3 runs (91 atoms): 218 to 1,880 s each on 8 vCPUs (Intel Xeon).", "r²SCAN+rVV10 single point, 3 runs (91 atoms): 465 to 1,474 s each on 8 vCPUs (Intel Xeon).", "rev-vdW-DF2 relaxation (91 atoms): 221 s on 8 vCPUs (AMD EPYC).", "rev-vdW-DF2 single point (91 atoms): 130 s on 8 vCPUs (Intel Xeon).", "vdW-DF2 relaxation (91 atoms): 661 s on 8 vCPUs (AMD EPYC).", "vdW-DF2 single point (91 atoms): 95 s on 8 vCPUs (AMD EPYC)."]}